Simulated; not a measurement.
{"material": "Cu on O-terminated diamond(110)", "family": "contacts to diamond", "design": {"semiconductor": "diamond", "face": "(110)", "contact": "Cu", "termination": "O"}, "name": "Cu on O-terminated diamond(110)", "semiconductor": "diamond", "semiconductor_face": "(110)", "contact": "Cu", "contact_structure": "fcc", "contact_space_group": "Fm-3m", "spin": "none, so any magnetic order is left out", "terminating_element": "O", "segregated_element": null, "method": "Periodic cells of alternating semiconductor and contact, each with two interfaces and its own orientation of the contact, which takes the strain. The learned potential PET-MAD chose each cell's endings and arrangement. Our DFT code then relaxed all but the semiconductor's middle in r²SCAN (PAW, 480 eV). A barrier joins r²SCAN's Fermi level to the bulk's HSE06 band edges through the electrostatic potential in that middle, with spin–orbit coupling in the valence edge. It and the interface energy are means of the cell's two interfaces. The interface energy is against the bulk semiconductor and the strained contact, whose strain energy is the learned potential's, at the chemical potentials given, which are in the middle of any range that is left free, and against the pure element for any added atoms. That with no reservoir has each cell at the potentials that favour it least, of those that the two crystals allow. A relaxation has settled once its forces are under 0.12 eV/Å and the next step promises under 0.03 eV, or once they are under 0.35 eV/Å and two steps have gained under 0.03 eV.", "check_against_measurements": {"summary": "This method failed its comparison with measurements on such contacts. Against published hole barriers of 38 contacts on bare or terminated diamond, it was 0.62 eV off (root mean square), and 0.31 eV too high on average. The difference between two contacts or terminations was 0.66 eV off, which ties with the 0.67 eV of predicting none. Compounds and interface energies are unchecked. That comparison came before terminated faces were made to keep their order, and a rerun of most of those cases was no better. The calculated gap is 5.30 eV, against a measured 5.47 (as quoted by Baumann and Nemanich, Journal of Applied Physics 83, 2072, 1998). So these values are this method's, and aren't known to be a real contact's.", "properties": {}}, "notes": ["with one cell, the barrier is that of the arrangement found, and another search could give a different one", "every interface is clean and at 0 K; the search lets the outer 3 to 4 Å of each crystal mix, which for a reactive metal can take up most or all of the contact, as that may be only 11 Å thick", "the search is short and can miss the lowest arrangement, and the barriers have no image lowering or band bending", "the k-mesh is shifted to leave out the zone's centre, so states at a band's very edge aren't sampled; a negative barrier means that the Fermi level lies in the band, and its size is rough", "VASP supplied the band edges' small steps from the k-mesh to the true extrema, and the spin–orbit shift", "each face has one terminating atom for each of its outer atoms, and the search favoured arrangements that keep that layer on it under the contact"], "electron_barrier_eV": 3.55, "hole_barrier_eV": 1.75, "hse06_band_gap_eV": 5.3, "interface_energy_J_per_m2": 2.1, "interface_energy_with_no_reservoir_J_per_m2": 2.1, "values_are": "means over the cells", "cells_without_a_result": 0, "barrier_standard_error_eV": 0.52, "barrier_standard_error_is": "from the 0.52 eV by which such a contact's cells usually scatter", "chemical_potentials_against_the_elements_eV": {"C": 0.0, "Cu": 0.0}, "cells": [{"contact_face": "(110)", "contact_strains_percent": [-0.4, -0.4], "area_angstrom2": 26.9, "formula": "C90Cu30O12", "electron_barrier_eV": 3.55, "hole_barrier_eV": 1.75, "interface_energy_J_per_m2": 2.1, "rough_electron_barriers_at_the_semiconductors_upper_and_lower_faces_from_the_field_in_its_middle_eV": [3.37, 3.72], "k_mesh": [6, 4, 1], "largest_force_eV_per_angstrom": 0.304, "relaxation_settled": true, "thickest_mixed_layer_angstrom": 0.0, "contact_atoms": 30, "contact_atoms_over_3.6_angstrom_from_the_semiconductors": 24, "structure_from_the_learned_potential": {"lattice_angstrom": [[2.518, 3.561, 0.0], [-5.035, 3.561, 0.0], [1.357, -2.464, 35.389]], "species": ["Cu", "Cu", "Cu", "Cu", "Cu", "Cu", "Cu", "Cu", "Cu", "O", "O", "O", "O", "O", "O", "C", "C", "C", "C", "C", "C", "C", "C", "C", "C", "C", "C", "C", "C", "C", "C", "C", "C", "C", "C", "C", "C", "C", "C", "C", "C", "C", "C", "C", "C", "C", "C", "C", "C", "C", "C", "C", "C", "C", "C", "C", "C", "C", "C", "C", "C", "C", "C", "C", "C", "C", "C", "C", "C", "C", "C", "C", "C", "C", "C", "C", "C", "C", "C", "C", "C", "C", "C", "C", "C", "C", "C", "C", "C", "C", "C", "C", "C", "C", "C", "C", "C", "C", "C", "C", "C", "C", "C", "C", "O", "O", "C", "O", "O", "O", "O", "Cu", "Cu", "Cu", "Cu", "Cu", "Cu", "Cu", "Cu", "Cu", "Cu", "Cu", "Cu", "Cu", "Cu", "Cu", "Cu", "Cu", "Cu", "Cu", "Cu", "Cu"], "cartesian_positions_angstrom": [[-1.199, 2.258, -14.769], [-1.207, 5.814, -14.759], [1.312, 2.257, -14.752], [0.068, 4.045, -13.576], [-2.481, 4.04, -13.576], [0.051, 0.464, -13.559], [-1.162, 2.256, -12.24], [-1.245, 5.744, -12.232], [1.261, 2.238, -12.202], [-2.492, 2.834, -10.911], [-0.078, 3.124, -10.719], [-1.534, 4.73, -10.592], [-3.576, 4.767, -10.567], [-1.038, 0.99, -10.546], [2.37, 3.405, -10.519], [-2.513, 2.533, -9.577], [-0.015, 2.643, -9.452], [-1.322, 5.363, -9.434], [-3.759, 5.365, -9.383], [-1.211, 1.721, -9.354], [-2.564, 6.286, -9.295], [-2.515, 3.548, -8.247], [-0.016, 3.574, -8.203], [-1.284, 4.444, -8.199], [-3.767, 4.441, -8.172], [1.25, 4.434, -8.135], [0.0, 0.028, -8.113], [-2.521, 2.658, -6.956], [-0.007, 2.676, -6.931], [-1.27, 5.338, -6.932], [-3.777, 5.341, -6.915], [-1.264, 1.783, -6.914], [-2.522, 6.23, -6.894], [-0.004, 3.564, -5.665], [-1.267, 4.45, -5.674], [-2.527, 3.558, -5.683], [-1.262, 0.892, -5.659], [-3.781, 4.453, -5.663], [-5.038, 3.562, -5.652], [0.004, 2.67, -4.406], [-2.518, 2.669, -4.411], [-1.257, 1.783, -4.407], [-1.258, 5.339, -4.407], [-2.515, 6.233, -4.403], [1.263, 1.78, -4.403], [-2.518, 3.561, -3.147], [-1.259, 4.451, -3.147], [-2.518, 7.121, -3.147], [-3.777, 4.451, -3.147], [0.0, 3.561, -3.147], [-1.259, 0.89, -3.147], [-1.259, 5.341, -1.888], [-2.518, 2.67, -1.888], [-3.777, 5.341, -1.888], [-2.518, 6.231, -1.888], [-1.259, 1.78, -1.888], [0.0, 2.67, -1.888], [-2.518, 3.561, -0.629], [-1.259, 4.451, -0.629], [-2.518, 7.121, -0.629], [-3.777, 4.451, -0.629], [0.0, 3.561, -0.629], [1.259, 4.451, -0.629], [-1.259, 5.341, 0.629], [-2.518, 2.67, 0.629], [-3.777, 5.341, 0.629], [-2.518, 6.231, 0.629], [-1.259, 1.78, 0.629], [0.0, 2.67, 0.629], [-2.518, 3.561, 1.888], [-1.259, 4.451, 1.888], [-2.518, 7.121, 1.888], [-3.777, 4.451, 1.888], [0.0, 3.561, 1.888], [1.259, 4.451, 1.888], [-1.259, 5.341, 3.147], [-2.518, 2.67, 3.147], [-3.777, 5.341, 3.147], [-2.518, 6.231, 3.147], [-1.259, 1.78, 3.147], [0.0, 2.67, 3.147], [-2.522, 3.569, 4.392], [0.003, -0.001, 4.399], [-3.779, 4.452, 4.404], [1.25, 4.444, 4.409], [-0.005, 3.554, 4.41], [-1.254, 4.446, 4.424], [-2.509, 6.236, 5.654], [1.262, 1.797, 5.659], [-0.015, 2.648, 5.668], [-1.285, 1.779, 5.667], [-1.255, 5.346, 5.704], [-2.525, 2.67, 5.685], [-2.517, 3.62, 6.806], [-0.004, 0.054, 6.831], [1.227, 4.429, 6.892], [-0.019, 3.485, 6.931], [-3.727, 4.456, 6.934], [-1.262, 4.358, 7.002], [-2.654, 6.538, 8.143], [-3.694, 5.417, 8.178], [-0.021, 2.57, 8.242], [-1.129, 1.438, 8.308], [-1.198, 4.92, 8.485], [-1.464, 6.191, 8.679], [-0.428, 0.438, 9.009], [0.1, 4.75, 9.194], [-2.093, 4.142, 9.307], [0.004, 3.309, 9.423], [-3.353, 4.85, 9.452], [-2.342, 1.773, 10.373], [-3.603, 5.137, 11.692], [-1.034, 1.548, 11.782], [-1.125, 5.118, 11.796], [-4.857, 3.349, 12.976], [0.179, 3.321, 13.019], [-2.35, 3.376, 13.034], [-3.606, 5.131, 14.218], [-1.089, 1.562, 14.254], [-1.088, 5.133, 14.26], [0.168, 3.348, 15.544], [-4.869, 3.349, 15.532], [-2.353, 3.346, 15.55], [-1.097, 1.569, 16.788], [-3.612, 5.128, 16.771], [-1.096, 5.126, 16.79], [0.16, 3.345, 18.075], [-4.875, 3.349, 18.067], [-2.357, 3.35, 18.082], [-1.104, 1.565, 19.31], [-3.618, 5.131, 19.304], [-1.099, 5.131, 19.315]]}, "structure_relaxed_in_r2scan": {"lattice_angstrom": [[2.518, 3.561, 0.0], [-5.035, 3.561, 0.0], [1.39, -2.454, 35.426]], "species": ["Cu", "Cu", "Cu", "Cu", "Cu", "Cu", "Cu", "Cu", "Cu", "O", "O", "O", "O", "O", "O", "C", "C", "C", "C", "C", "C", "C", "C", "C", "C", "C", "C", "C", "C", "C", "C", "C", "C", "C", "C", "C", "C", "C", "C", "C", "C", "C", "C", "C", "C", "C", "C", "C", "C", "C", "C", "C", "C", "C", "C", "C", "C", "C", "C", "C", "C", "C", "C", "C", "C", "C", "C", "C", "C", "C", "C", "C", "C", "C", "C", "C", "C", "C", "C", "C", "C", "C", "C", "C", "C", "C", "C", "C", "C", "C", "C", "C", "C", "C", "C", "C", "C", "C", "C", "C", "C", "C", "C", "C", "O", "O", "C", "O", "O", "O", "O", "Cu", "Cu", "Cu", "Cu", "Cu", "Cu", "Cu", "Cu", "Cu", "Cu", "Cu", "Cu", "Cu", "Cu", "Cu", "Cu", "Cu", "Cu", "Cu", "Cu", "Cu"], "cartesian_positions_angstrom": [[-1.212, 2.264, -14.77], [-1.228, 5.807, -14.766], [1.299, 2.25, -14.748], [0.067, 4.046, -13.584], [-2.503, 4.026, -13.56], [0.035, 0.464, -13.55], [-1.17, 2.319, -12.237], [-1.259, 5.71, -12.254], [1.254, 2.248, -12.203], [-2.516, 2.816, -10.932], [-0.057, 3.165, -10.692], [-1.536, 4.697, -10.567], [-3.576, 4.764, -10.562], [-0.971, 1.027, -10.57], [2.37, 3.371, -10.536], [-2.502, 2.539, -9.594], [-0.012, 2.667, -9.444], [-1.312, 5.34, -9.431], [-3.748, 5.336, -9.386], [-1.198, 1.728, -9.374], [-2.565, 6.278, -9.315], [-2.51, 3.544, -8.256], [-0.004, 3.573, -8.203], [-1.274, 4.438, -8.198], [-3.765, 4.432, -8.176], [1.258, 4.439, -8.149], [-0.001, 0.023, -8.128], [-2.519, 2.656, -6.964], [-0.002, 2.665, -6.938], [-1.266, 5.332, -6.934], [-3.769, 5.335, -6.92], [-1.262, 1.779, -6.92], [-2.516, 6.228, -6.904], [0.001, 3.557, -5.672], [-1.258, 4.45, -5.673], [-2.519, 3.558, -5.688], [-1.258, 0.89, -5.659], [-3.778, 4.452, -5.662], [-5.035, 3.557, -5.654], [-0.0, 2.669, -4.406], [-2.514, 2.67, -4.414], [-1.258, 1.777, -4.408], [-1.256, 5.338, -4.407], [-2.516, 6.228, -4.401], [1.26, 1.778, -4.404], [-2.518, 3.561, -3.147], [-1.259, 4.451, -3.147], [-2.518, 7.121, -3.147], [-3.777, 4.451, -3.147], [0.0, 3.561, -3.147], [-1.259, 0.89, -3.147], [-1.259, 5.341, -1.888], [-2.518, 2.67, -1.888], [-3.777, 5.341, -1.888], [-2.518, 6.231, -1.888], [-1.259, 1.78, -1.888], [0.0, 2.67, -1.888], [-2.518, 3.561, -0.629], [-1.259, 4.451, -0.629], [-2.518, 7.121, -0.629], [-3.777, 4.451, -0.629], [0.0, 3.561, -0.629], [1.259, 4.451, -0.629], [-1.259, 5.341, 0.629], [-2.518, 2.67, 0.629], [-3.777, 5.341, 0.629], [-2.518, 6.231, 0.629], [-1.259, 1.78, 0.629], [0.0, 2.67, 0.629], [-2.518, 3.561, 1.888], [-1.259, 4.451, 1.888], [-2.518, 7.121, 1.888], [-3.777, 4.451, 1.888], [0.0, 3.561, 1.888], [1.259, 4.451, 1.888], [-1.259, 5.341, 3.147], [-2.518, 2.67, 3.147], [-3.777, 5.341, 3.147], [-2.518, 6.231, 3.147], [-1.259, 1.78, 3.147], [0.0, 2.67, 3.147], [-2.517, 3.559, 4.396], [0.008, -0.002, 4.397], [-3.769, 4.452, 4.405], [1.256, 4.447, 4.41], [-0.002, 3.556, 4.409], [-1.253, 4.446, 4.421], [-2.502, 6.236, 5.655], [1.269, 1.799, 5.66], [-0.008, 2.649, 5.664], [-1.277, 1.777, 5.674], [-1.247, 5.346, 5.694], [-2.514, 2.674, 5.682], [-2.503, 3.621, 6.807], [0.015, 0.051, 6.838], [1.245, 4.423, 6.897], [-0.011, 3.492, 6.932], [-3.723, 4.464, 6.923], [-1.25, 4.377, 6.993], [-2.64, 6.538, 8.146], [-3.686, 5.419, 8.181], [-0.021, 2.574, 8.24], [-1.116, 1.434, 8.309], [-1.189, 4.93, 8.477], [-1.448, 6.2, 8.671], [-0.412, 0.438, 9.01], [0.11, 4.748, 9.184], [-2.085, 4.171, 9.318], [0.004, 3.311, 9.418], [-3.343, 4.869, 9.461], [-2.338, 1.778, 10.366], [-3.606, 5.139, 11.761], [-1.049, 1.546, 11.802], [-1.122, 5.118, 11.802], [-4.856, 3.351, 12.998], [0.171, 3.327, 13.031], [-2.344, 3.378, 13.054], [-3.602, 5.135, 14.253], [-1.082, 1.563, 14.272], [-1.082, 5.138, 14.275], [0.176, 3.356, 15.562], [-4.858, 3.353, 15.561], [-2.344, 3.351, 15.569], [-1.085, 1.574, 16.809], [-3.6, 5.135, 16.776], [-1.084, 5.134, 16.814], [0.174, 3.353, 18.11], [-4.861, 3.358, 18.102], [-2.346, 3.356, 18.122], [-1.091, 1.571, 19.347], [-3.602, 5.141, 19.325], [-1.087, 5.138, 19.345]]}}], "run_times": ["structure search with the learned potential PET-MAD, 3 runs (126 to 178 atoms): 712 to 1,788 s each on 16 vCPUs (AMD EPYC, Intel Xeon).", "r²SCAN relaxation in our DFT code (132 atoms): 186 s on 16 vCPUs (Intel Xeon).", "r²SCAN single point in our DFT code (132 atoms): 221 s on 16 vCPUs (AMD EPYC)."]}